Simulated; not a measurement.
{"formula": "MgTe", "space_group": "P6_3mc", "property": "relaxed structure and ground state", "method": {"name": "r²SCAN0", "program": "dft", "in_general": "The crystal is relaxed with density functional theory in a plane-wave PAW code, using r²SCAN0, a hybrid of r²SCAN with a quarter of exact exchange, with spin. DFT starts from a learned potential's guess (PET-MAD or PET-OMat) where that lies near the starting structure, and from the starting structure too where the guess goes far. A few collinear magnetic orders are tried wherever a moment survives, and the relaxation keeps the starting symmetry unless such an order lowers it. All this is at 0 K, for perfectly ordered crystals, without zero-point energy, spin–orbit coupling, a Hubbard U or long-range dispersion forces. Here r²SCAN relaxes each crystal first and searches its magnetic orders. r²SCAN0 then relaxes it again on a coarser k-mesh, and its energy is corrected to the usual mesh by the change that r²SCAN shows between the two. In HSE06, where we tested it, that leaves an error of about 2 meV per atom in an insulator, and up to 20 in a metal. Where both functionals give a crystal no moments and a gap of over 0.15 eV, and r²SCAN shows that the coarser mesh displaces its structure, that is corrected in the same way.", "caveats": ["Spin–orbit coupling, which is left out, may narrow this gap. In our tests on 257 tellurides, pooled over methods from PBE and r²SCAN to hybrids and G₀W₀, it took 0.2 eV off the gap in the median, and up to 0.6."]}, "values": {"volume_Å3_per_atom": 33.48, "density_g_per_cm3": 3.77, "formation_energy_eV_per_atom": -1.164, "band_gap_eV": 4.39, "least_direct_gap_eV": 4.39, "magnetic_order": "none"}, "structure": {"cell": {"a": 4.568, "c": 7.41}, "sites": [["Mg", "2b", "1/3", "2/3", 0], ["Te", "2b", "1/3", "2/3", 0.3771]], "relaxed_in": "r²SCAN0", "starting_structure": "a measured one from the Crystallography Open Database", "before_relaxation": {"space_group": "P6_3mc", "cell": {"a": 4.54, "c": 7.395}, "sites": [["Mg", "2b", "1/3", "2/3", 0], ["Te", "2b", "1/3", "2/3", 0.37]]}}, "measured": ["Measured at an unlisted temperature: a = 4.540 Å and c = 7.395 Å (Klemm and Wahl, Zeitschrift für anorganische und allgemeine Chemie 266, 289, 1951; COD 1538744). The relaxed volume is 1.4% larger. In the measured cell, the relaxed fractional coordinates put every atom within 0.03 Å of its measured place."], "notes_on_the_results": {"notes": ["Relaxed MgTe: space group P6_3mc, 4 atoms in the primitive cell, 33.48 Å³ per atom, 3.77 g/cm³", "Neighbours: Mg has 4 Te at 2.79 Å [MgTe₄ tetrahedron]. Te has 4 Mg at 2.79 Å.", "Formation energy: −1.164 eV per atom, from hcp Mg (space group P6_3/mmc) and trigonal Te (space group P3_121).", "Magnetism: no moments.", "r²SCAN had relaxed the crystal to 33.82 Å³ per atom.", "Band gap (r²SCAN0): 4.39 eV, direct, at Γ. Spin–orbit coupling, which is left out, may narrow this gap. In our tests on 257 tellurides, pooled over methods from PBE and r²SCAN to hybrids and G₀W₀, it took 0.2 eV off the gap in the median, and up to 0.6. On this structure r²SCAN's gap is 3.19 eV, and direct."]}, "run_times": {"this_calculation": ["r²SCAN single point, 4 runs (4 atoms): from 1 s (48 k-points) to 5 s (75 k-points, spin-polarised) on 4 vCPUs (AMD EPYC), summing to 11 s.", "r²SCAN relaxation (4 atoms, 75 k-points, 4 steps): 4 s on 4 vCPUs (AMD EPYC).", "r²SCAN0 relaxation (4 atoms, 48 k-points, 4 steps): 1.8 min on 16 vCPUs (Intel Xeon).", "r²SCAN single point with band energies, 2 runs (4 atoms, 75 k-points): 2 s (bands at 3 k-points) and 4 s (bands at 60 k-points) on 4 vCPUs (AMD EPYC).", "r²SCAN0 single point with band energies (4 atoms, 48 k-points, bands at 2 k-points): 8 s on 16 vCPUs (AMD EPYC).", "Together these used 32 vCPU-minutes."]}}